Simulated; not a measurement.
{"formula": "W3Mo", "space_group": "Fm-3m", "property": "relaxed structure and formation energy", "method": {"name": "r²SCAN", "program": "dft", "known_error": "On alloys and other crystals with few anions or none in our tests, it missed measured formation enthalpies by 0.05 eV per atom and volumes by 1.5% on average. Its competing phases and elements may have used one too. Put on one zero, their energies agreed within 0.13 meV per atom in nine of ten, but about one magnetic run in fifty ended in another state."}, "notes": ["A learned potential took the relaxation's first steps, and DFT finished it. No distortion of lower symmetry was looked for, except any that an order of spins or orbitals brings, so the crystal may be unstable against one.", "The values with spin–orbit coupling rest on a further run, with no atom moved. All the others leave it out.", "The hull is built from a list of measured and predicted phases of these elements, in the same method. Most of those were relaxed by a learned potential and then loosely by DFT, which in a few left the potential's cell as it was.", "In our tests the cohesive energies of 22 transition metals missed by 0.4 eV per atom on average, and a compound carries its elements' errors in proportion.", "The states at the Fermi level are averaged over about 0.1 eV.", "A label such as W1 counts that element's sites, in the structure's order.", "The formation energy is relative to bcc W and bcc Mo.", "Our list of phases has no other structure of this formula, so none was compared."], "structure": {"cell": {"a": 6.329}, "sites": [["W", "4a", 0, 0, 0], ["W", "8c", 0.25, 0.25, 0.25], ["Mo", "4b", 0.5, 0.5, 0.5]], "relaxed_in": "r²SCAN", "before_relaxation": {"source": "a calculated one from the Open Quantum Materials Database", "space_group": "Fm-3m", "cell": {"a": 6.355}, "sites": [["W", "4a", 0, 0, 0], ["W", "8c", 0.25, 0.25, 0.25], ["Mo", "4b", 0.5, 0.5, 0.5]]}}, "values": {"formation_energy_eV_per_atom": -0.002, "energy_above_hull_meV_per_atom": 2, "cohesive_energy_eV_per_atom": 7.39, "band_gap_eV": 0.0, "states_at_fermi_level_per_eV_per_atom": 0.45, "unenhanced_sommerfeld_coefficient_mJ_per_K2_per_mol_of_atoms": 1.07, "density_g_per_cm3": 16.97, "volume_Å3_per_atom": 15.84, "magnetic_order": "none", "formation_energy_with_spin_orbit_eV_per_atom": 0.007, "band_gap_with_spin_orbit_eV": 0.0, "states_at_fermi_level_with_spin_orbit_per_eV_per_atom": 0.45, "dimensions_of_bonding": 3, "is_polar": false, "nearest_neighbours_Å": {"W–Mo": 2.74, "W–W": 2.74}, "neighbours": {"W1": "8 W at 2.74 Å and 6 Mo at 3.16 Å", "W2": "10 W (4 at 2.74 and 6 at 3.16 Å) and 4 Mo at 2.74 Å", "Mo": "14 W (8 at 2.74 and 6 at 3.16 Å)"}, "lowest_mixture_of_other_formulas": [{"formula": "W7Mo", "space_group": "R-3m", "share_of_atoms": 0.667, "formation_energy_eV_per_atom": -0.003, "structure_is_from": "Alexandria"}, {"formula": "WMo", "space_group": "Pm-3m", "share_of_atoms": 0.333, "formation_energy_eV_per_atom": -0.008, "structure_is_from": "OQMD"}], "energy_above_that_mixture_meV_per_atom": 2}, "notes_on_the_results": {"notes": ["The relaxed crystal is itself among the listed phases, one from OQMD.", "No lower state came from starting with parallel or opposed spins."]}, "run_times": {"relaxation_and_ground_state": ["The learned potential PET-MAD, first guess at the structure, which DFT may not use (4 atoms): 14 s on 4 vCPUs (Intel Xeon).", "r²SCAN single point, 7 runs: from 3 s (4 atoms, 8×8×8 k-mesh, spin-polarised, light settings) to 15 s (8 atoms, 256 k-points, spin-polarised, light settings) on 4 vCPUs, summing to 44 s.", "r²SCAN relaxation, 2 runs (4 atoms): 6 s (9×9×9 k-mesh, 4 steps) and 11 s (15×15×15 k-mesh, 6 steps) on 4 vCPUs (AMD EPYC).", "r²SCAN single point with band energies (4 atoms, 9×9×9 k-mesh, bands at 132 k-points): 6 s on 4 vCPUs (Intel Xeon).", "r²SCAN single point with density of states (4 atoms, 13×13×13 k-mesh): 7 s on 4 vCPUs (AMD EPYC).", "r²SCAN+SOC single point with density of states (4 atoms, 13×13×13 k-mesh): 5 s on 16 vCPUs (AMD EPYC).", "Together these used 7.2 vCPU-minutes."]}}